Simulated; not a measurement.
{"formula": "TiNbC2", "space_group": "R-3m", "property": "surface energy and work function", "of": {"face": "(1 0 -1 4)", "termination": "TiNbC2, with TiNbC2 at 2.20 Å beneath it as cut"}, "method": {"name": "r²SCAN on a slab", "program": "dft", "known_error": "In our r²SCAN tests, work functions were 0.2 eV too low on average and up to 0.7 (37 faces of 16 crystals), and five elements' mean surface energies within 21% of measurement; compounds' are untested."}, "notes": ["The surface stress is rough: in our test on one face of a metal, it went from 0.8 to 1.9 N/m with the mesh and the thickness.", "The slab is bare and stoichiometric. A learned potential (PET-OMat) chose its cut and starting positions, from which r²SCAN relaxed it. A reconstruction may have been missed, and no other thickness was tried."], "caution": "The crystal's structure or ground state is in some doubt; see the notes after the results.", "values": {"surface_energy_J_per_m2": 1.61, "work_function_eV": 3.83, "tensile_surface_stress_averaged_over_directions_N_per_m": 3.9, "outer_atoms_move_out_from_slab_middle_A": {"C": 0.03, "Ti": -0.11, "Nb": -0.1}}, "structure": {"cell": {"a": 3.12, "c": 15.244}, "sites": [["Ti", "3a", 0, 0, 0], ["Nb", "3b", 0, 0, 0.5], ["C", "6c", 0, 0, 0.2518]], "relaxed_in": "r²SCAN", "starting_structure": "a calculated one from the Materials Project", "slab": {"atoms": 28, "thickness_A": 15.4, "surface_cell": {"a": 3.12, "b": 6.23, "gamma": 90.0}}}, "ground_state": {"method": "r²SCAN", "program": "dft", "energy_above_hull_meV_per_atom": 7, "magnetic_order": "none"}, "notes_on_the_results": {"notes": ["The cut breaks 20.6 Ti–Nb (3.11 Å), 10.3 Nb–C (2.22 Å), 10.3 Nb–Nb (3.12 Å), 10.3 Ti–C (2.19 Å) and 10.3 Ti–Ti (3.12 Å) bonds per nm², for the two new faces together.", "The remaining notes are on the crystal's structure and ground state.", "The crystal lies 7 meV per atom above another structure of this formula, one from our own calculations in space group I4_1/amd."]}, "run_times": {"this_property": ["The learned potential PET-OMat, first guess at the structure, which DFT may not use (4 atoms): 8 s on 4 vCPUs (Intel Xeon).", "The learned potential PET-OMat, screening and relaxations of candidate slabs, 3 runs (at most 112 atoms): from 18 s (1 face) to 67 s (12 faces) on 16 vCPUs (AMD EPYC), summing to 2.2 min.", "r²SCAN relaxation in a fixed cell (28 atoms, 72 k-points, cell with vacuum, 6 steps): 23 s on 16 vCPUs (AMD EPYC).", "r²SCAN single point, 2 runs: 65 s (4 atoms, 4,860 k-points) and 1.7 min (28 atoms, 162 k-points, cell with vacuum) on 4 vCPUs (Intel Xeon).", "r²SCAN relaxation in a fixed cell, 4 runs (cell with vacuum): from 22 s (24 atoms, 84 k-points, 5 steps) to 76 s (48 atoms, 42 k-points, 7 steps) on 16 vCPUs (AMD EPYC), summing to 3.3 min.", "r²SCAN single point, 6 runs: from 20 s (8 atoms, 2,340 k-points) to 82 s (48 atoms, 99 k-points, cell with vacuum) on 16 vCPUs (AMD EPYC), summing to 4.3 min.", "r²SCAN single point (4 atoms, 4,950 k-points): 44 s on 4 vCPUs (AMD EPYC).", "Together these used 3.0 vCPU-hours.", "These runs were for 5 cuts of its faces together."]}}